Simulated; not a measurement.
{"material": "Cmcm V₂B₃(010) on I4₁/amd Zr₉S₂(001)", "family": "joints between two conductors", "design": {"substrate": "Zr9S2", "film": "V2B3", "fit": 1}, "method": "One abrupt interface between two stoichiometric slabs in vacuum, at 0 K, with the film strained to the substrate. Indices are on the axes of each space group's standard setting. Each crystal was relaxed beforehand in r²SCAN+rVV10 in VASP. The learned potential PET-MAD ranked its faces and endings, and with D3 chose the arrangement, and but for magnetic metals and some other magnets set the film's thinning and inner displacements and each slab's far face, which DFT holds as they are. r²SCAN+rVV10 in our DFT code (PAW, 480 eV, dipole correction) relaxed up to 6 Å on each side of the interface, and the same atoms of each slab alone, for up to three pairs of endings. The values are those of the pair with the highest work of separation less the cost of its two cuts, which is the potential's less what the bare slabs gain in DFT.", "check_against_measurements": {"summary": "The works were compared with published values for 30 pairs. The 6 pairs of solid elements, whose values rest on estimated surface energies, were 0.27 J/m² off (root mean square), but the 24 of a metal on a carbide, nitride or boride, mostly measured as liquid drops and then raised by 28% (the median by which the solid metals' calculated surface energies exceed their liquids' measured surface tensions), were 1.3 J/m² too high on average, and their differences hardly beat predicting none (1.15 against 1.26 J/m²). The work functions of 41 faces, nearly all of elements, were 0.31 eV off, and 0.11 eV too low on average. Works between other compounds, and the distance, are unchecked. About a fifth of the library was added after this comparison: most of its magnets, ordered alloys and semimetals, every crystal of over 24 atoms, and those with Pr, Nd or a noble gas.", "properties": {"work of separation": {"bar": "missed, with an error in a change of 1.18 J/m², against a bar of 0.45 and 1.44 for predicting no change", "least_change_taken_as_resolved": "1.45 J/m²"}, "contact potential": {"bar": "missed, with an error in a change of 0.41 eV, against a bar of 0.30 and 0.82 for predicting no change", "least_change_taken_as_resolved": "0.45 eV"}}}, "warnings": ["Only those faces of Zr₉S₂ that have small cells were tried, so it may have one of lower energy.", "Nothing tests how far the two crystals would react in time, or whether this interface could be grown. Other faces, endings or oxygen contents can give very different values."], "caution": "Some of these results are doubtful; see the notes after them.", "substrate": {"formula": "Zr9S2", "space_group": "I4_1/amd", "lattice_lengths_A": [9.785, 9.785, 19.189], "face": "(001)", "cells_in_the_ending": 1, "outer_planes_before_relaxing": "Zr₂, Zr₅ at 0.9 Å, Zr at 1.2 Å, Zr₂ at 2.0 Å", "on_the_relaxed_bare_face": "each element's outermost atom lies at a depth of 0.0 Å for Zr and 3.2 Å for S", "bare_work_function_eV": 3.66}, "film": {"formula": "V2B3", "space_group": "Cmcm", "lattice_lengths_A": [3.02, 18.328, 2.968], "face": "(010)", "cells_in_the_ending": 1, "outer_planes_before_relaxing": "V, B at 0.7 Å, B at 1.6 Å, V at 2.5 Å", "on_the_relaxed_bare_face": "each element's outermost atom lies at a depth of 0.0 Å for V and 0.6 Å for B", "note": "The lattice lengths are the unstrained crystal's, and the bare levels the strained film's.", "bare_work_function_eV": 3.93}, "fit": "10 cells of V₂B₃(010) on 1 of Zr₉S₂(001), with [10-3] along [100], in 95.7 Å² and 266 atoms; the film is strained by +4.2% and +2.5% in the plane and −0.9% along its normal", "values": {"work_of_separation_J_per_m2": 4.87, "shortest_distance_across_A": 2.49, "contact_potential_eV": 0.27}, "standard_errors": {}, "definitions": {"work_of_separation_J_per_m2": "The energy to part the interface into two relaxed slabs, with the film still strained.", "shortest_distance_across_A": "The shortest distance between an atom of the substrate and one of the film.", "contact_potential_eV": "The film's work function less the substrate's, on the bare faces that join."}, "search": ["the learned potential PET-MAD, with D3's dispersion, relaxed 32 placings of 2 pairs of endings, and has a work of separation of 5.02 J/m² for this one", "Zr₉S₂ ends, before relaxing and in one cell of its face, in Zr₂, Zr₅ at 0.9 Å, Zr at 1.2 Å, Zr₂ at 2.0 Å", "V₂B₃ ends, before relaxing and in one cell of its face, in V, B at 0.7 Å, B at 1.6 Å, V at 2.5 Å"], "other_endings": ["in the same DFT with Zr₉S₂ ending in Zr₂, Zr₂ at 0.7 Å, S₄ at 1.1 Å, Zr₂ at 1.4 Å, which ranks 1.52 J/m² behind: contact potential +0.32 eV and work of separation 3.37 J/m², with a bare work function of 3.62 eV for Zr₉S₂ and V–S nearest across (its joined cell's furthest atom, of Zr, moved 0.88 Å)"], "bonding": "shortest distance across 2.49 Å (B–Zr, the film's atom first); contacts within 1.17 times their covalent radii and 0.7 Å of both atoms' shortest: B–Zr 10.4 per nm² at 2.49–2.64 Å, V–Zr 41.8 per nm² at 2.80–3.10 Å", "structure": {"cell_A": [[9.785, 0.0, 0.0], [0.0, 9.785, 0.0], [0.0, 0.0, 44.8]], "symbols": "Zr Zr Zr Zr S S S S Zr Zr Zr Zr Zr Zr Zr Zr Zr Zr Zr Zr Zr Zr Zr Zr Zr Zr S S S S Zr Zr Zr Zr Zr Zr Zr Zr Zr Zr Zr Zr Zr Zr Zr Zr Zr Zr S S S S Zr Zr Zr Zr Zr Zr Zr Zr Zr Zr Zr Zr Zr Zr V B B V B B V B B V V B B V B B V B B V V B B V B B V B B V V B B V B B V B B V V B B V B B V B B V V B B V B B V B B V V B B V B B V B B V V B B V B B V B B V V B B V B B V B B V V B B V B B V B B V V B B V B B V B B V V B B V B B V B B V V B B V B B V B B V V B B V B B V B B V V B B V B B V B B V V B B V B B V B B V V B B V B B V B B V V B B V B B V B B V V B B V B B V B B V V B B V B B V B B V", "substrate_atoms": 66, "positions_from_the_learned_potential_A": [[8.41, 4.89, 7.01], [1.37, 4.89, 7.01], [9.78, 1.94, 7.27], [9.78, 7.86, 7.27], [7.19, 7.24, 7.2], [7.19, 2.55, 7.2], [2.59, 2.55, 7.2], [2.59, 7.24, 7.2], [2.44, 0.0, 7.87], [7.34, 0.0, 7.87], [4.89, 7.91, 8.48], [4.89, 1.88, 8.48], [6.3, 4.89, 8.9], [3.49, 4.89, 8.89], [9.78, 4.89, 9.72], [7.94, 2.49, 9.77], [1.84, 2.49, 9.77], [1.84, 7.3, 9.77], [7.94, 7.3, 9.77], [0.0, 0.0, 9.76], [3.48, 0.0, 10.76], [6.3, 9.78, 10.75], [4.89, 6.58, 11.14], [4.89, 3.21, 11.15], [7.63, 4.89, 11.88], [2.15, 4.89, 11.88], [2.66, 7.55, 12.22], [2.66, 2.23, 12.22], [7.12, 2.23, 12.22], [7.12, 7.55, 12.22], [9.78, 2.74, 12.56], [9.78, 7.04, 12.56], [1.68, 0.0, 13.28], [8.11, 0.0, 13.28], [4.89, 8.35, 13.64], [4.89, 1.43, 13.64], [4.89, 4.89, 14.44], [7.34, 3.15, 14.62], [7.34, 6.64, 14.62], [2.45, 6.64, 14.62], [2.45, 3.15, 14.62], [0.0, 4.89, 14.8], [9.75, 1.38, 15.5], [0.02, 8.42, 15.58], [2.93, 0.1, 16.02], [6.84, 9.7, 16.01], [4.87, 7.5, 16.66], [4.94, 2.29, 16.64], [2.47, 2.48, 17.55], [2.29, 7.53, 16.95], [7.38, 7.31, 17.51], [7.51, 2.24, 16.94], [6.65, 4.75, 17.13], [3.18, 5.02, 17.13], [9.75, 3.46, 17.35], [0.08, 6.26, 17.36], [0.65, 1.31, 19.48], [9.18, 8.37, 19.52], [3.56, 0.55, 19.46], [2.46, 7.4, 19.51], [6.31, 9.19, 19.48], [7.38, 2.33, 19.5], [4.48, 3.42, 19.56], [5.37, 6.33, 19.57], [8.27, 5.4, 19.63], [1.56, 4.31, 19.63], [8.35, 5.35, 37.79], [0.52, 6.32, 37.3], [7.86, 3.88, 36.35], [0.03, 4.86, 35.46], [7.86, 3.88, 34.62], [0.52, 6.33, 33.79], [8.35, 5.35, 32.93], [9.32, 3.39, 32.07], [7.86, 3.88, 31.14], [0.03, 4.86, 30.49], [7.86, 3.88, 28.85], [0.03, 4.86, 28.21], [8.35, 5.35, 27.28], [9.33, 3.39, 26.42], [8.35, 5.35, 25.57], [0.03, 4.86, 24.74], [8.84, 6.82, 23.89], [0.03, 4.86, 23.02], [8.35, 5.35, 22.13], [0.51, 6.34, 21.47], [7.37, 2.41, 37.79], [9.32, 3.39, 37.3], [6.88, 0.94, 36.35], [8.84, 1.92, 35.46], [6.88, 0.94, 34.62], [9.33, 3.39, 33.79], [7.37, 2.41, 32.93], [8.35, 0.46, 32.07], [6.88, 0.94, 31.14], [8.84, 1.92, 30.49], [6.88, 0.95, 28.85], [8.84, 1.92, 28.21], [7.37, 2.41, 27.28], [8.35, 0.46, 26.42], [7.37, 2.41, 25.56], [8.84, 1.92, 24.73], [7.86, 3.88, 23.89], [8.84, 1.92, 23.0], [7.37, 2.41, 22.09], [9.33, 3.38, 21.46], [6.39, 9.26, 37.79], [8.34, 0.45, 37.3], [5.9, 7.79, 36.35], [7.86, 8.77, 35.46], [5.9, 7.79, 34.62], [8.35, 0.46, 33.79], [6.39, 9.26, 32.93], [7.37, 7.31, 32.07], [5.9, 7.79, 31.14], [7.86, 8.77, 30.49], [5.9, 7.8, 28.85], [7.86, 8.77, 28.21], [6.39, 9.26, 27.28], [7.37, 7.31, 26.42], [6.39, 9.27, 25.56], [7.86, 8.78, 24.73], [6.88, 0.95, 23.88], [7.86, 8.78, 23.01], [6.39, 9.27, 22.1], [8.34, 0.46, 21.45], [5.41, 6.32, 37.79], [7.36, 7.3, 37.3], [4.92, 4.86, 36.35], [6.88, 5.84, 35.46], [4.92, 4.86, 34.62], [7.37, 7.3, 33.79], [5.41, 6.33, 32.93], [6.39, 4.37, 32.07], [4.92, 4.86, 31.14], [6.88, 5.84, 30.49], [4.92, 4.86, 28.85], [6.88, 5.84, 28.21], [5.41, 6.33, 27.28], [6.39, 4.37, 26.42], [5.41, 6.33, 25.57], [6.88, 5.84, 24.74], [5.9, 7.8, 23.89], [6.88, 5.84, 23.03], [5.41, 6.33, 22.13], [7.36, 7.32, 21.51], [1.5, 4.37, 37.79], [3.45, 5.35, 37.3], [1.01, 2.9, 36.35], [2.96, 3.88, 35.46], [1.01, 2.9, 34.62], [3.45, 5.35, 33.79], [1.5, 4.37, 32.93], [2.48, 2.41, 32.07], [1.01, 2.9, 31.14], [2.96, 3.88, 30.49], [1.01, 2.9, 28.85], [2.96, 3.88, 28.21], [1.5, 4.37, 27.28], [2.48, 2.41, 26.42], [1.5, 4.37, 25.57], [2.96, 3.88, 24.74], [1.98, 5.84, 23.89], [2.97, 3.88, 23.03], [1.49, 4.37, 22.13], [3.44, 5.35, 21.5], [0.52, 1.43, 37.79], [2.47, 2.41, 37.3], [0.03, 9.75, 36.35], [1.99, 0.95, 35.46], [0.03, 9.75, 34.62], [2.48, 2.41, 33.79], [0.52, 1.43, 32.93], [1.5, 9.26, 32.07], [0.03, 9.75, 31.14], [1.99, 0.94, 30.49], [0.03, 9.75, 28.85], [1.99, 0.95, 28.21], [0.52, 1.43, 27.28], [1.5, 9.26, 26.42], [0.52, 1.43, 25.56], [1.99, 0.94, 24.73], [1.01, 2.9, 23.88], [1.99, 0.93, 23.01], [0.52, 1.42, 22.09], [2.48, 2.4, 21.5], [9.32, 8.28, 37.79], [1.49, 9.26, 37.3], [8.84, 6.81, 36.35], [1.01, 7.79, 35.46], [8.84, 6.82, 34.62], [1.5, 9.26, 33.79], [9.32, 8.28, 32.93], [0.52, 6.33, 32.07], [8.83, 6.82, 31.14], [1.01, 7.79, 30.49], [8.84, 6.82, 28.85], [1.01, 7.8, 28.21], [9.33, 8.28, 27.28], [0.52, 6.33, 26.42], [9.33, 8.29, 25.56], [1.01, 7.8, 24.73], [0.03, 9.75, 23.88], [1.01, 7.8, 23.01], [9.33, 8.29, 22.1], [1.5, 9.26, 21.45], [4.43, 3.39, 37.79], [6.39, 4.37, 37.3], [3.94, 1.92, 36.35], [5.9, 2.9, 35.46], [3.94, 1.92, 34.62], [6.39, 4.37, 33.79], [4.43, 3.39, 32.93], [5.41, 1.44, 32.07], [3.94, 1.92, 31.14], [5.9, 2.9, 30.49], [3.94, 1.92, 28.85], [5.9, 2.9, 28.21], [4.43, 3.39, 27.28], [5.41, 1.44, 26.42], [4.43, 3.39, 25.57], [5.9, 2.9, 24.74], [4.92, 4.86, 23.89], [5.9, 2.9, 23.02], [4.43, 3.39, 22.12], [6.4, 4.37, 21.51], [3.45, 0.45, 37.79], [5.41, 1.43, 37.3], [2.97, 8.77, 36.35], [4.92, 9.75, 35.46], [2.97, 8.77, 34.62], [5.41, 1.43, 33.79], [3.45, 0.46, 32.93], [4.43, 8.28, 32.07], [2.96, 8.77, 31.14], [4.92, 9.75, 30.49], [2.96, 8.77, 28.85], [4.92, 9.75, 28.21], [3.45, 0.46, 27.28], [4.43, 8.28, 26.42], [3.45, 0.45, 25.56], [4.92, 9.75, 24.73], [3.95, 1.92, 23.89], [4.92, 9.75, 23.01], [3.46, 0.45, 22.09], [5.41, 1.44, 21.47], [2.47, 7.3, 37.79], [4.43, 8.28, 37.3], [1.99, 5.84, 36.35], [3.94, 6.82, 35.46], [1.99, 5.84, 34.62], [4.43, 8.28, 33.79], [2.48, 7.31, 32.93], [3.45, 5.35, 32.07], [1.99, 5.84, 31.14], [3.94, 6.82, 30.49], [1.99, 5.84, 28.85], [3.94, 6.82, 28.21], [2.48, 7.31, 27.28], [3.45, 5.35, 26.42], [2.47, 7.31, 25.56], [3.94, 6.82, 24.74], [2.96, 8.77, 23.88], [3.94, 6.82, 23.02], [2.47, 7.31, 22.09], [4.44, 8.28, 21.47]], "relaxed_positions_A": [[8.41, 4.89, 7.01], [1.37, 4.89, 7.01], [9.78, 1.94, 7.27], [9.78, 7.86, 7.27], [7.19, 7.24, 7.2], [7.19, 2.55, 7.2], [2.59, 2.55, 7.2], [2.59, 7.24, 7.2], [2.44, 0.0, 7.87], [7.34, 0.0, 7.87], [4.89, 7.91, 8.48], [4.89, 1.88, 8.48], [6.3, 4.89, 8.9], [3.49, 4.89, 8.89], [9.78, 4.89, 9.72], [7.94, 2.49, 9.77], [1.84, 2.49, 9.77], [1.84, 7.3, 9.77], [7.94, 7.3, 9.77], [0.0, 0.0, 9.76], [3.48, 0.0, 10.76], [6.3, 9.78, 10.75], [4.89, 6.58, 11.14], [4.89, 3.21, 11.15], [7.63, 4.89, 11.88], [2.15, 4.89, 11.88], [2.66, 7.55, 12.22], [2.66, 2.23, 12.22], [7.12, 2.23, 12.22], [7.12, 7.55, 12.22], [9.78, 2.74, 12.56], [9.78, 7.04, 12.56], [1.68, 0.0, 13.28], [8.11, 0.0, 13.28], [4.89, 8.35, 13.64], [4.89, 1.43, 13.64], [4.89, 4.89, 14.44], [7.34, 3.15, 14.62], [7.34, 6.64, 14.62], [2.45, 6.64, 14.62], [2.45, 3.15, 14.62], [0.0, 4.89, 14.8], [9.75, 1.37, 15.52], [0.03, 8.4, 15.54], [2.89, 0.07, 16.02], [6.9, 9.71, 16.01], [4.85, 7.52, 16.63], [4.95, 2.26, 16.62], [2.48, 2.47, 17.54], [2.28, 7.52, 16.95], [7.34, 7.3, 17.51], [7.52, 2.25, 16.94], [6.63, 4.74, 17.15], [3.18, 5.03, 17.16], [9.74, 3.49, 17.41], [0.07, 6.26, 17.41], [0.68, 1.32, 19.45], [9.14, 8.41, 19.46], [3.58, 0.58, 19.47], [2.47, 7.49, 19.48], [6.24, 9.18, 19.47], [7.36, 2.25, 19.48], [4.52, 3.41, 19.54], [5.31, 6.36, 19.55], [8.24, 5.38, 19.64], [1.58, 4.35, 19.64], [8.34, 5.35, 37.82], [0.51, 6.33, 37.33], [7.85, 3.89, 36.38], [0.02, 4.87, 35.49], [7.85, 3.89, 34.65], [0.51, 6.33, 33.82], [8.34, 5.36, 32.96], [9.32, 3.4, 32.1], [7.85, 3.89, 31.17], [0.02, 4.87, 30.53], [7.85, 3.89, 28.88], [0.02, 4.87, 28.24], [8.34, 5.36, 27.31], [9.32, 3.4, 26.45], [8.34, 5.36, 25.59], [0.02, 4.87, 24.75], [8.82, 6.83, 23.9], [0.02, 4.87, 23.02], [8.34, 5.36, 22.13], [0.5, 6.34, 21.46], [7.36, 2.42, 37.82], [9.31, 3.4, 37.33], [6.87, 0.95, 36.38], [8.83, 1.93, 35.49], [6.87, 0.95, 34.65], [9.32, 3.4, 33.82], [7.36, 2.42, 32.96], [8.34, 0.46, 32.1], [6.87, 0.95, 31.17], [8.83, 1.93, 30.53], [6.87, 0.95, 28.88], [8.83, 1.93, 28.24], [7.36, 2.42, 27.31], [8.34, 0.46, 26.45], [7.37, 2.42, 25.59], [8.83, 1.93, 24.74], [7.86, 3.88, 23.9], [8.83, 1.93, 23.01], [7.36, 2.42, 22.09], [9.33, 3.39, 21.46], [6.38, 9.27, 37.82], [8.34, 0.46, 37.33], [5.89, 7.8, 36.38], [7.85, 8.78, 35.49], [5.89, 7.8, 34.65], [8.34, 0.46, 33.82], [6.38, 9.27, 32.96], [7.36, 7.31, 32.1], [5.89, 7.8, 31.17], [7.85, 8.78, 30.53], [5.89, 7.8, 28.88], [7.85, 8.78, 28.24], [6.38, 9.27, 27.31], [7.36, 7.31, 26.45], [6.38, 9.27, 25.59], [7.85, 8.78, 24.75], [6.88, 0.96, 23.9], [7.85, 8.79, 23.02], [6.38, 9.28, 22.1], [8.34, 0.46, 21.47], [5.4, 6.33, 37.82], [7.36, 7.31, 37.33], [4.92, 4.87, 36.38], [6.87, 5.85, 35.49], [4.92, 4.87, 34.65], [7.36, 7.31, 33.82], [5.4, 6.34, 32.96], [6.38, 4.38, 32.1], [4.91, 4.87, 31.17], [6.87, 5.85, 30.53], [4.91, 4.87, 28.88], [6.87, 5.85, 28.24], [5.4, 6.34, 27.31], [6.38, 4.38, 26.45], [5.4, 6.34, 25.59], [6.87, 5.85, 24.76], [5.88, 7.81, 23.91], [6.87, 5.85, 23.03], [5.4, 6.34, 22.12], [7.35, 7.33, 21.51], [1.49, 4.38, 37.82], [3.44, 5.35, 37.33], [1.0, 2.91, 36.38], [2.96, 3.89, 35.49], [1.0, 2.91, 34.65], [3.45, 5.36, 33.82], [1.49, 4.38, 32.96], [2.47, 2.42, 32.1], [1.0, 2.91, 31.17], [2.96, 3.89, 30.53], [1.0, 2.91, 28.88], [2.96, 3.89, 28.24], [1.49, 4.38, 27.31], [2.47, 2.42, 26.45], [1.49, 4.38, 25.59], [2.96, 3.89, 24.76], [1.97, 5.85, 23.9], [2.96, 3.89, 23.03], [1.49, 4.38, 22.13], [3.43, 5.35, 21.49], [0.51, 1.44, 37.82], [2.47, 2.42, 37.33], [0.02, 9.76, 36.38], [1.98, 0.95, 35.49], [0.02, 9.76, 34.65], [2.47, 2.42, 33.82], [0.51, 1.44, 32.96], [1.49, 9.27, 32.1], [0.02, 9.76, 31.17], [1.98, 0.95, 30.53], [0.02, 9.76, 28.88], [1.98, 0.95, 28.24], [0.51, 1.44, 27.31], [1.49, 9.27, 26.45], [0.51, 1.44, 25.59], [1.98, 0.95, 24.75], [1.01, 2.91, 23.9], [1.98, 0.95, 23.02], [0.51, 1.44, 22.08], [2.48, 2.41, 21.51], [9.32, 8.29, 37.82], [1.49, 9.27, 37.33], [8.83, 6.82, 36.38], [1.0, 7.8, 35.49], [8.83, 6.82, 34.65], [1.49, 9.27, 33.82], [9.32, 8.29, 32.96], [0.51, 6.34, 32.1], [8.83, 6.82, 31.17], [1.0, 7.8, 30.53], [8.83, 6.83, 28.88], [1.0, 7.8, 28.24], [9.32, 8.29, 27.31], [0.51, 6.34, 26.45], [9.32, 8.29, 25.59], [1.0, 7.81, 24.74], [0.02, 9.76, 23.89], [0.99, 7.81, 23.01], [9.31, 8.3, 22.08], [1.49, 9.28, 21.47], [4.42, 3.4, 37.82], [6.38, 4.38, 37.33], [3.94, 1.93, 36.38], [5.89, 2.91, 35.49], [3.94, 1.93, 34.65], [6.38, 4.38, 33.82], [4.43, 3.4, 32.96], [5.4, 1.44, 32.1], [3.94, 1.93, 31.17], [5.89, 2.91, 30.53], [3.94, 1.93, 28.88], [5.89, 2.91, 28.24], [4.43, 3.4, 27.31], [5.4, 1.44, 26.45], [4.43, 3.4, 25.59], [5.9, 2.91, 24.75], [4.91, 4.87, 23.9], [5.9, 2.91, 23.03], [4.43, 3.4, 22.12], [6.39, 4.39, 21.49], [3.45, 0.46, 37.82], [5.4, 1.44, 37.33], [2.96, 8.78, 36.38], [4.91, 9.76, 35.49], [2.96, 8.78, 34.65], [5.4, 1.44, 33.82], [3.45, 0.46, 32.96], [4.43, 8.29, 32.1], [2.96, 8.78, 31.17], [4.91, 9.76, 30.53], [2.96, 8.78, 28.88], [4.91, 9.76, 28.24], [3.45, 0.46, 27.31], [4.43, 8.29, 26.45], [3.45, 0.46, 25.59], [4.91, 9.76, 24.75], [3.94, 1.93, 23.91], [4.91, 9.76, 23.03], [3.45, 0.46, 22.1], [5.4, 1.45, 21.5], [2.47, 7.31, 37.82], [4.42, 8.29, 37.33], [1.98, 5.84, 36.38], [3.94, 6.82, 35.49], [1.98, 5.85, 34.65], [4.43, 8.29, 33.82], [2.47, 7.31, 32.96], [3.45, 5.36, 32.1], [1.98, 5.84, 31.17], [3.94, 6.82, 30.53], [1.98, 5.85, 28.88], [3.94, 6.82, 28.24], [2.47, 7.31, 27.31], [3.45, 5.36, 26.45], [2.46, 7.31, 25.59], [3.93, 6.83, 24.75], [2.95, 8.78, 23.9], [3.92, 6.83, 23.03], [2.46, 7.32, 22.09], [4.43, 8.29, 21.5]], "largest_force_eV_per_A": 0.027}, "notes_on_the_results": {"warnings": ["The joined cell has rearranged, moving an atom of Zr in Zr₉S₂ by 1.9 Å, and another search could end elsewhere.", "In the joined cell, through much of the slab of Zr₉S₂, some distances between neighbours have changed by about 0.5 Å beyond any strain, so it may no longer have the structure that is named."]}, "run_times": ["structure search with the learned potential PET-MAD and D3 (266 atoms): 882 s on 16 vCPUs (AMD EPYC).", "r²SCAN+rVV10 relaxation of a slab in our DFT code, 5 runs (66 to 266 atoms): 82 to 783 s each on 16 vCPUs (AMD EPYC).", "r²SCAN+rVV10 single point of a slab in our DFT code, 2 runs (266 atoms): 420 to 504 s each on 60 vCPUs (Intel Xeon).", "r²SCAN+rVV10 single point of a slab in our DFT code, 3 runs (66 to 200 atoms): 71 to 285 s each on 16 vCPUs (AMD EPYC, Intel Xeon)."]}